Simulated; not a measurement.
{"formula": "C18H18N2O2", "space_group": "P-1", "property": "electric field gradients and quadrupole couplings", "method": {"name": "r²SCAN+rVV10", "program": "dft", "known_error": "In our tests on 74 crystals, 83 quadrupole couplings of various elements lay typically 10% from the measured ones, and within 25% four times in five, though small ones can be far off."}, "notes": ["The gradients are for atoms at rest. Vzz is the tensor's principal value of largest size. A coupling is the size of eQVzz/h, for the isotope's tabulated quadrupole moment Q (Stone, IAEA, INDC(NDS)-0833, 2021). A site's number counts its element's sites in the structure's order.", "Our tests had no ²H, and no ¹⁴N in a molecule. Where water or a CH₃, NH₃ or NH₄ group turns, a measured coupling is an average, and can be far smaller.", "The remaining notes are on the crystal's structure and ground state.", "In a crystal of molecules, the gap in r²SCAN+rVV10 was typically 35 to 45% narrower than by G₀W₀ in our tests."], "caution": "Some of these results are doubtful; see the notes after them.", "structure": {"cell": {"a": 7.441, "b": 8.742, "c": 11.394, "alpha": 95.87, "beta": 92.17, "gamma": 101.37}, "sites": [["C", "2i", 0.0127, 0.0078, 0.3069], ["C", "2i", 0.0393, 0.8696, 0.2332], ["C", "2i", 0.0257, 0.7321, 0.5363], ["C", "2i", 0.077, 0.2713, 0.7839], ["C", "2i", 0.1479, 0.2373, 0.4434], ["C", "2i", 0.161, 0.3692, 0.0954], ["C", "2i", 0.1664, 0.1101, 0.3654], ["C", "2i", 0.161, 0.9577, 0.6732], ["C", "2i", 0.1796, 0.8292, 0.5952], ["C", "2i", 0.238, 0.2242, 0.0705], ["C", "2i", 0.2549, 0.3164, 0.7358], ["C", "2i", 0.2761, 0.5192, 0.0649], ["C", "2i", 0.3141, 0.4741, 0.7158], ["C", "2i", 0.3712, 0.2113, 0.7071], ["C", "2i", 0.4071, 0.583, 0.3621], ["C", "2i", 0.4041, 0.014, 0.8346], ["C", "2i", 0.4624, 0.7389, 0.3425], ["C", "2i", 0.4805, 0.5235, 0.6673], ["H", "2i", 0.0276, 0.3686, 0.83], ["H", "2i", 0.0398, 0.6334, 0.4741], ["H", "2i", 0.1317, 0.1184, 0.0676], ["H", "2i", 0.1742, 0.8777, 0.1976], ["H", "2i", 0.2293, 0.6222, 0.1034], ["H", "2i", 0.2009, 0.8176, 0.8473], ["H", "2i", 0.2261, 0.5564, 0.7391], ["H", "2i", 0.2681, 0.3122, 0.4899], ["H", "2i", 0.3108, 0.2262, 0.9892], ["H", "2i", 0.2699, 0.5176, 0.9685], ["H", "2i", 0.3016, 0.0852, 0.35], ["H", "2i", 0.2753, 0.5433, 0.3978], ["H", "2i", 0.316, 0.8068, 0.5817], ["H", "2i", 0.3412, 0.2229, 0.1414], ["H", "2i", 0.3745, 0.8223, 0.3621], ["H", "2i", 0.3762, 0.8669, 0.9575], ["H", "2i", 0.4199, 0.5279, 0.0933], ["H", "2i", 0.476, 0.3544, 0.3466], ["O", "2i", 0.0124, 0.3655, 0.1386], ["O", "2i", 0.4571, 0.8964, 0.1168], ["N", "2i", 0.3207, 0.0537, 0.7345], ["N", "2i", 0.3305, 0.8758, 0.8733]], "relaxed_in": "r²SCAN+rVV10", "starting_structure": "a measured one from the Crystallography Open Database"}, "values": {"sites": {"C1": {"Vzz_1e21_V_per_m2": 2.74, "asymmetry": 0.19}, "C2": {"Vzz_1e21_V_per_m2": 2.84, "asymmetry": 0.47}, "C3": {"Vzz_1e21_V_per_m2": 2.83, "asymmetry": 0.15}, "C4": {"Vzz_1e21_V_per_m2": 2.82, "asymmetry": 0.47}, "C5": {"Vzz_1e21_V_per_m2": 3.06, "asymmetry": 0.06}, "C6": {"Vzz_1e21_V_per_m2": 5.75, "asymmetry": 0.19}, "C7": {"Vzz_1e21_V_per_m2": 2.67, "asymmetry": 0.31}, "C8": {"Vzz_1e21_V_per_m2": -2.62, "asymmetry": 0.33}, "C9": {"Vzz_1e21_V_per_m2": 2.7, "asymmetry": 0.27}, "C10": {"Vzz_1e21_V_per_m2": 0.55, "asymmetry": 0.99}, "C11": {"Vzz_1e21_V_per_m2": 2.71, "asymmetry": 0.2}, "C12": {"Vzz_1e21_V_per_m2": -0.61, "asymmetry": 0.85}, "C13": {"Vzz_1e21_V_per_m2": 3.02, "asymmetry": 0.17}, "C14": {"Vzz_1e21_V_per_m2": -2.76, "asymmetry": 0.25}, "C15": {"Vzz_1e21_V_per_m2": 2.9, "asymmetry": 0.1}, "C16": {"Vzz_1e21_V_per_m2": 2.64, "asymmetry": 0.55}, "C17": {"Vzz_1e21_V_per_m2": 2.81, "asymmetry": 0.2}, "C18": {"Vzz_1e21_V_per_m2": 2.91, "asymmetry": 0.17}, "H1": {"Vzz_1e21_V_per_m2": 2.73, "asymmetry": 0.08, "isotope": "2H", "quadrupole_coupling_size_MHz": 0.189, "highest_NQR_line_MHz": 0.145}, "H2": {"Vzz_1e21_V_per_m2": 2.91, "asymmetry": 0.07, "isotope": "2H", "quadrupole_coupling_size_MHz": 0.201, "highest_NQR_line_MHz": 0.154}, "H3": {"Vzz_1e21_V_per_m2": 2.84, "asymmetry": 0.02, "isotope": "2H", "quadrupole_coupling_size_MHz": 0.196, "highest_NQR_line_MHz": 0.148}, "H4": {"Vzz_1e21_V_per_m2": 2.65, "asymmetry": 0.09, "isotope": "2H", "quadrupole_coupling_size_MHz": 0.183, "highest_NQR_line_MHz": 0.141}, "H5": {"Vzz_1e21_V_per_m2": 2.88, "asymmetry": 0.02, "isotope": "2H", "quadrupole_coupling_size_MHz": 0.199, "highest_NQR_line_MHz": 0.15}, "H6": {"Vzz_1e21_V_per_m2": 3.36, "asymmetry": 0.16, "isotope": "2H", "quadrupole_coupling_size_MHz": 0.232, "highest_NQR_line_MHz": 0.183}, "H7": {"Vzz_1e21_V_per_m2": 2.8, "asymmetry": 0.06, "isotope": "2H", "quadrupole_coupling_size_MHz": 0.193, "highest_NQR_line_MHz": 0.148}, "H8": {"Vzz_1e21_V_per_m2": 2.86, "asymmetry": 0.05, "isotope": "2H", "quadrupole_coupling_size_MHz": 0.198, "highest_NQR_line_MHz": 0.151}, "H9": {"Vzz_1e21_V_per_m2": 2.77, "asymmetry": 0.05, "isotope": "2H", "quadrupole_coupling_size_MHz": 0.192, "highest_NQR_line_MHz": 0.146}, "H10": {"Vzz_1e21_V_per_m2": 2.76, "asymmetry": 0.03, "isotope": "2H", "quadrupole_coupling_size_MHz": 0.191, "highest_NQR_line_MHz": 0.145}, "H11": {"Vzz_1e21_V_per_m2": 2.86, "asymmetry": 0.07, "isotope": "2H", "quadrupole_coupling_size_MHz": 0.197, "highest_NQR_line_MHz": 0.152}, "H12": {"Vzz_1e21_V_per_m2": 2.92, "asymmetry": 0.07, "isotope": "2H", "quadrupole_coupling_size_MHz": 0.202, "highest_NQR_line_MHz": 0.155}, "H13": {"Vzz_1e21_V_per_m2": 2.89, "asymmetry": 0.06, "isotope": "2H", "quadrupole_coupling_size_MHz": 0.2, "highest_NQR_line_MHz": 0.153}, "H14": {"Vzz_1e21_V_per_m2": 2.76, "asymmetry": 0.02, "isotope": "2H", "quadrupole_coupling_size_MHz": 0.191, "highest_NQR_line_MHz": 0.144}, "H15": {"Vzz_1e21_V_per_m2": 2.89, "asymmetry": 0.06, "isotope": "2H", "quadrupole_coupling_size_MHz": 0.2, "highest_NQR_line_MHz": 0.153}, "H16": {"Vzz_1e21_V_per_m2": 3.07, "asymmetry": 0.18, "isotope": "2H", "quadrupole_coupling_size_MHz": 0.212, "highest_NQR_line_MHz": 0.169}, "H17": {"Vzz_1e21_V_per_m2": 2.8, "asymmetry": 0.03, "isotope": "2H", "quadrupole_coupling_size_MHz": 0.193, "highest_NQR_line_MHz": 0.146}, "H18": {"Vzz_1e21_V_per_m2": 2.93, "asymmetry": 0.06, "isotope": "2H", "quadrupole_coupling_size_MHz": 0.203, "highest_NQR_line_MHz": 0.155}, "O1": {"Vzz_1e21_V_per_m2": -17.8, "asymmetry": 0.25, "isotope": "17O", "quadrupole_coupling_size_MHz": 11.0, "highest_NQR_line_MHz": 3.26}, "O2": {"Vzz_1e21_V_per_m2": -13.0, "asymmetry": 0.73, "isotope": "17O", "quadrupole_coupling_size_MHz": 8.02, "highest_NQR_line_MHz": 2.22}, "N1": {"Vzz_1e21_V_per_m2": -11.5, "asymmetry": 0.01, "Vzz_axis": "at 86° to its shortest bond (to C)", "isotope": "14N", "quadrupole_coupling_size_MHz": 5.69, "highest_NQR_line_MHz": 4.28}, "N2": {"Vzz_1e21_V_per_m2": -7.22, "asymmetry": 0.4, "Vzz_axis": "at 81° to the line to its nearest atom, an H", "isotope": "14N", "quadrupole_coupling_size_MHz": 3.57, "highest_NQR_line_MHz": 3.03}}}, "ground_state": {"method": "r²SCAN+rVV10", "program": "dft", "energy_above_hull_meV_per_atom": 163, "magnetic_order": "none"}, "notes_on_the_results": {"notes": ["By Löwdin's projections, N1's p orbital along the axis of Vzz holds 1.67 electrons, and the two across it 1.17 each on average; N2's p orbital along the axis of Vzz holds 1.68 electrons, and the two across it 1.29 each on average. These counts move charge from anions to cations, so they compare only between sites with like neighbours, and to about 0.03 electron. In our tests such counts followed large changes of a gradient, but not always those of about 10%.", "Where the asymmetry is near 1, Vzz's sign and axis say little.", "The remaining notes are on the crystal's structure and ground state.", "Its volume ends 5% smaller than in the measured structure from which it began. The calculation leaves out thermal and zero-point expansion."]}, "run_times": {"this_property": ["r²SCAN+rVV10 single point with electric field gradients (80 atoms, 60 k-points): 16 s on 16 vCPUs (AMD EPYC).", "r²SCAN+rVV10 single point (80 atoms, 60 k-points): 24 s on 16 vCPUs (AMD EPYC).", "Together these used 11 vCPU-minutes."]}}